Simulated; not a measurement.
{"formula": "Ge(TeO3)2", "space_group": "P2_1/c", "property": "phonon spectrum", "method": {"name": "harmonic phonons by finite displacements in r²SCAN", "program": "The DFT code for the forces and phonopy 4.13 for the interpolation, with our own scripts for the force constants and sums", "known_error": "In our tests of r²SCAN on insulators without moments, the highest optical frequency at Γ, without any longitudinal shift, was typically 1.3% from the measured one (91 crystals) and the entropy at 298 K 1.2% (62), with nine in ten within about 6 and 4%, but one soft polar mode was 30% too low."}, "notes": ["The force constants are from frozen waves at 10 distinct wavevectors, on a superlattice that is at least 14 Å across.", "The LO–TO splitting is from Born charges and ε∞ found by perturbation theory with r²SCAN.", "The optical frequencies at Γ are without the shift of the longitudinal modes.", "The sums over the modes are given whether or not the crystal survives to each temperature, and leave out anharmonicity and thermal expansion.", "An instability between the calculated wavevectors could be missed, as could a weak one to a uniform strain.", "The Debye temperature is that of a Debye spectrum with the same mean frequency, and can lie far from the usual one, which rests on the sound waves.", "The dispersion's lines are in the reciprocal axes of the conventional cell, and run from Γ up to the wave that doubles the primitive cell. A point with * is interpolated, which is least sure for the lowest branches, and can make a real mode imaginary. At ζ = 0 the longitudinal modes have their shift for that direction.", "Wavevectors q are in the reciprocal axes of the conventional cell.", "The values leave out spin–orbit coupling.", "The remaining notes are on the crystal's structure and ground state.", "The gap in r²SCAN is typically 20 to 30% too narrow, by our tests."], "structure": {"cell": {"a": 5.249, "b": 7.129, "c": 8.955, "beta": 124.51}, "sites": [["Ge", "2a", 0, 0, 0], ["Te", "4e", 0.3, 0.1565, 0.7804], ["O", "4e", 0.1867, 0.0877, 0.2383], ["O", "4e", 0.2742, 0.7076, 0.588], ["O", "4e", 0.2882, 0.1477, 0.9887]], "relaxed_in": "r²SCAN", "starting_structure": "a measured one from the Crystallography Open Database"}, "values": {"has_imaginary_modes": false, "highest_frequency_cm-1": 800, "optical_frequencies_at_gamma_cm-1": [63, 74, 103, 104, 106, 120, 136, 144, 147, 152, 183, 195, 197, 208, 217, 228, 239, 264, 267, 286, 304, 306, 307, 316, 340, 340, 379, 436, 446, 447, 474, 485, 493, 505, 509, 518, 543, 551, 554, 640, 651, 661, 662, 671, 698, 701, 757, 777, 792, 794, 795], "highest_longitudinal_frequency_at_gamma_cm-1": 798, "frequencies_at_zone_boundary_cm-1": {"q = (0, 1/2, 1/2)": [35, 35, 54, 54, 89, 89, 93, 93, 116, 116, 144, 144, 188, 188, 188, 188, 210, 210, 240, 240, 267, 267, 285, 285, 302, 302, 333, 333, 362, 362, 441, 441, 475, 475, 478, 478, 510, 510, 516, 516, 588, 588, 646, 646, 666, 666, 696, 696, 746, 746, 792, 792, 794, 794], "q = (0, 1/2, 0)": [43, 43, 54, 54, 85, 85, 97, 97, 117, 117, 142, 142, 185, 185, 198, 198, 211, 211, 236, 236, 273, 273, 285, 285, 315, 315, 322, 322, 365, 365, 442, 442, 471, 471, 483, 483, 503, 503, 542, 542, 569, 569, 645, 645, 665, 665, 684, 684, 766, 766, 782, 782, 795, 795], "q = (1/2, 1/2, 0)": [50, 50, 84, 84, 98, 98, 114, 114, 116, 116, 142, 142, 185, 185, 211, 211, 222, 222, 232, 232, 268, 268, 289, 289, 311, 311, 317, 317, 371, 371, 456, 456, 462, 462, 486, 486, 505, 505, 527, 527, 547, 547, 658, 658, 675, 675, 711, 711, 760, 760, 773, 773, 795, 795], "q = (0, 0, 1/2)": [51, 51, 59, 59, 71, 71, 97, 97, 129, 129, 144, 144, 168, 168, 202, 202, 211, 211, 231, 231, 263, 263, 296, 296, 307, 307, 336, 336, 368, 368, 441, 441, 466, 466, 479, 479, 513, 513, 537, 537, 575, 575, 646, 646, 667, 667, 682, 682, 757, 757, 793, 793, 795, 795], "q = (1/2, 0, 0)": [52, 67, 74, 83, 87, 89, 111, 113, 116, 120, 143, 157, 170, 192, 205, 209, 217, 218, 244, 244, 258, 267, 284, 296, 306, 315, 316, 326, 377, 384, 436, 449, 480, 486, 486, 487, 501, 505, 515, 523, 538, 552, 646, 653, 675, 689, 711, 715, 755, 764, 766, 785, 794, 798], "q = (1/2, 0, 1/2)": [66, 66, 78, 78, 89, 89, 105, 105, 116, 116, 147, 147, 186, 186, 202, 202, 230, 230, 237, 237, 262, 262, 295, 295, 311, 311, 316, 316, 377, 377, 458, 458, 469, 469, 479, 479, 499, 499, 534, 534, 543, 543, 664, 664, 673, 673, 711, 711, 758, 758, 780, 780, 798, 798], "q = (1/2, 1/2, 1/2)": [70, 70, 78, 78, 81, 81, 114, 114, 115, 115, 148, 148, 190, 190, 210, 210, 222, 222, 231, 231, 255, 255, 296, 296, 308, 308, 316, 316, 376, 376, 443, 443, 479, 479, 488, 488, 510, 510, 530, 530, 541, 541, 652, 652, 680, 680, 713, 713, 755, 755, 781, 781, 795, 795]}, "dispersion_cm-1": {"(ζ, 0, 0)": {"ζ = 0": [0, 0, 0, 63, 74, 103, 104, 106, 122, 136, 144, 147, 155, 183, 195, 197, 208, 219, 228, 239, 264, 267, 286, 304, 307, 311, 340, 341, 379, 384, 436, 446, 447, 474, 493, 495, 506, 509, 518, 543, 551, 559, 640, 651, 662, 671, 677, 698, 757, 774, 792, 794, 795, 798], "ζ = 1/4*": [45, 51, 75, 79, 84, 89, 100, 107, 110, 134, 135, 142, 171, 191, 197, 199, 206, 230, 239, 243, 261, 272, 285, 295, 307, 311, 332, 336, 372, 380, 444, 444, 461, 478, 486, 490, 496, 506, 525, 534, 548, 554, 647, 661, 671, 680, 688, 697, 758, 768, 782, 788, 796, 799], "ζ = 1/2": [52, 67, 74, 83, 87, 89, 111, 113, 116, 120, 143, 157, 170, 192, 205, 209, 217, 218, 244, 244, 258, 267, 284, 296, 306, 315, 316, 326, 377, 384, 436, 449, 480, 486, 486, 487, 501, 505, 515, 523, 538, 552, 646, 653, 675, 689, 711, 715, 755, 764, 766, 785, 794, 798]}, "(0, ζ, 0)": {"ζ = 0": [0, 0, 0, 63, 76, 104, 106, 108, 120, 136, 144, 147, 152, 183, 195, 197, 217, 222, 230, 239, 264, 274, 286, 304, 306, 312, 316, 340, 342, 379, 436, 446, 447, 474, 485, 505, 509, 517, 524, 543, 554, 582, 640, 651, 661, 662, 673, 701, 757, 769, 777, 792, 794, 795], "ζ = 1/4*": [24, 33, 35, 66, 72, 99, 102, 111, 111, 126, 142, 144, 168, 189, 193, 200, 214, 216, 233, 238, 271, 271, 281, 299, 311, 313, 317, 332, 352, 375, 438, 445, 455, 474, 487, 497, 497, 513, 532, 548, 556, 579, 642, 649, 663, 665, 674, 695, 762, 768, 778, 789, 794, 795], "ζ = 1/2": [43, 43, 54, 54, 85, 85, 97, 97, 117, 117, 142, 142, 185, 185, 198, 198, 211, 211, 236, 236, 273, 273, 285, 285, 315, 315, 322, 322, 365, 365, 442, 442, 471, 471, 483, 483, 503, 503, 542, 542, 569, 569, 645, 645, 665, 665, 684, 684, 766, 766, 782, 782, 795, 795]}, "(0, 0, ζ)": {"ζ = 0": [0, 0, 0, 63, 74, 103, 104, 106, 125, 136, 144, 147, 153, 183, 195, 197, 208, 219, 228, 239, 264, 267, 286, 304, 307, 316, 340, 341, 342, 379, 436, 446, 447, 474, 493, 493, 509, 518, 522, 543, 551, 587, 640, 651, 662, 665, 671, 698, 757, 758, 792, 794, 795, 795], "ζ = 1/4*": [27, 32, 37, 66, 68, 96, 101, 101, 124, 136, 142, 143, 159, 179, 199, 200, 206, 217, 231, 236, 255, 278, 283, 303, 307, 312, 334, 339, 355, 376, 438, 444, 452, 475, 484, 487, 510, 516, 530, 540, 562, 584, 642, 649, 664, 669, 669, 694, 757, 758, 792, 794, 795, 795], "ζ = 1/2": [51, 51, 59, 59, 71, 71, 97, 97, 129, 129, 144, 144, 168, 168, 202, 202, 211, 211, 231, 231, 263, 263, 296, 296, 307, 307, 336, 336, 368, 368, 441, 441, 466, 466, 479, 479, 513, 513, 537, 537, 575, 575, 646, 646, 667, 667, 682, 682, 757, 757, 793, 793, 795, 795]}}, "density_of_states": {"bin_width_cm-1": 50, "percent_of_modes": [2, 10, 10, 6, 9, 7, 8, 4, 3, 9, 8, 2, 1, 9, 2, 11, 0]}, "mean_frequency_cm-1": 383, "mean_frequency_by_element_cm-1": {"Ge": 279, "Te": 181, "O": 467}, "debye_temperature_of_the_mean_frequency_K": 734, "widest_gap_cm-1": 52, "branch_groups": [{"branches": 30, "range_cm-1": [0, 392], "kinetic_energy_percent": {"O": 48, "Te": 35, "Ge": 16}}, {"branches": 12, "range_cm-1": [436, 588], "kinetic_energy_percent": {"O": 86}}, {"branches": 6, "range_cm-1": [640, 715], "kinetic_energy_percent": {"O": 93}}, {"branches": 6, "range_cm-1": [745, 800], "kinetic_energy_percent": {"O": 94}}], "zero_point_energy_meV_per_atom": 71.1, "vibrational_free_energy_meV_per_atom": {"50 K": 71, "100 K": 69, "200 K": 59, "298 K": 42, "600 K": -45, "1000 K": -215}, "vibrational_entropy_J_per_K_mol_atoms": {"50 K": 1.9, "100 K": 5.8, "200 K": 13.4, "298 K": 19.9, "600 K": 34.5, "1000 K": 46.5}, "isochoric_heat_capacity_J_per_K_mol_atoms": {"50 K": 3.5, "100 K": 7.9, "200 K": 14.4, "298 K": 18.3, "600 K": 22.8, "1000 K": 24.1}, "isochoric_specific_heat_at_298_K_J_per_g_K": 0.389, "mean_on_site_force_constant_N_per_m": {"Ge": 427, "Te": 472, "O": 249}, "rms_displacement_along_one_axis_at_298_K_Å": {"Ge": 0.081, "Te": 0.087, "O": 0.102}, "rms_displacement_along_one_axis_at_0_K_Å": {"Ge": 0.036, "Te": 0.035, "O": 0.058}, "rms_displacement_by_axis_at_298_K_Å": {"Ge": {"a": 0.07, "b": 0.087, "c": 0.082}, "Te": {"a": 0.08, "b": 0.091, "c": 0.088}, "O": {"a": 0.096, "b": 0.103, "c": 0.104}}}, "ground_state": {"method": "r²SCAN", "program": "dft", "energy_above_hull_meV_per_atom": 0, "magnetic_order": "none"}, "notes_on_the_results": {"notes": ["The zone's boundary is listed only where a wave doubles the cell. The softest mode there has 53% of its kinetic energy on Te, 23% on Ge and 23% on O."]}, "run_times": {"this_property": ["r²SCAN single point, 31 runs (18 atoms, 48 k-points): 11 to 28 s each on 4 vCPUs (AMD EPYC), summing to 11 min.", "r²SCAN single point, 155 runs: from 8 s (36 atoms, 24 k-points) to 41 s (72 atoms, 12 k-points) on 16 vCPUs, summing to 52 min.", "r²SCAN DFPT permittivity and Born charges with their ground state (18 atoms, 36 k-points, further k-points of its own for the field's response): 12 s on 16 vCPUs (AMD EPYC).", "phonopy, phonon spectrum and thermal properties from given force constants (18 atoms): 7 s on 4 vCPUs (Intel Xeon).", "phonopy, phonon density of states from given force constants (18 atoms): 3 s on 4 vCPUs (Intel Xeon).", "phonopy, phonon dispersion from given force constants (18 atoms): 1 s on 4 vCPUs (AMD EPYC).", "Together these used 15 vCPU-hours."]}}